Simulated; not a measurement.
{"formula": "K3Pu(PO4)2", "space_group": "P2_1/m", "property": "refractive index and optical absorption", "method": {"name": "r²SCAN by independent particles, moved to HSE06's gap, without excitons, local fields, phonons or spin–orbit coupling", "program": "dft", "known_error": "We have no test on magnets, and in our tests on 54 other crystals with direct gaps over 1.2 eV, it missed the refractive index measured below the gap by 3% on average."}, "notes": ["Spin–orbit coupling, which is left out, splits a partly filled f shell, and may change the gap and this spectrum markedly.", "The onsets share the error of HSE06's gap. We have no test on such magnets, and in our tests on four magnetic dioxides of actinides HSE06 missed the measured gap by 0.3 eV on average.", "Coordinates of k are in the reciprocal axes of the conventional cell.", "The remaining notes are on the crystal's structure and ground state.", "A partly filled 5f shell has several states in r²SCAN, and a calculation can end in one that is up to 0.1 eV per atom above the lowest, with another gap and another ranking of the magnetic orders.", "r²SCAN puts the filled 5f levels of plutonium too high and the empty ones too low, so the real gap may be much wider than r²SCAN's, as it was by 1.5 to 2 eV in our tests of three dioxides.", "With spin–orbit coupling a gap in r²SCAN is usually too narrow, so it needn't be nearer the real one than the gap without.", "r²SCAN can choose the wrong magnetic order, or give one to a crystal that really has none."], "caution": "Some of these results are doubtful; see the notes after them.", "values": {"refractive_index_at_long_wavelengths": 1.63, "electronic_permittivity": 2.64, "refractive_index_at_589_nm": 1.64, "birefringence_at_long_wavelengths": 0.008, "birefringence_at_589_nm": 0.009, "abbe_number": 71, "onset_of_direct_absorption_at_1_per_μm_eV": 3.7, "onset_above_band_gap_eV": 0.06, "onset_of_direct_absorption_at_10_per_μm_eV": 6.59, "direct_absorption_at_589_nm_per_μm": 0, "efficiency_of_an_ideal_solar_cell_0.5_μm_thick_by_direct_absorption_percent": 0.4}, "structure": {"cell": {"a": 7.442, "b": 5.632, "c": 9.588, "beta": 90.76}, "sites": [["K", "2e", 0.0098, 0.25, 0.1907], ["K", "2e", 0.3005, 0.25, 0.9158], ["K", "2e", 0.8618, 0.25, 0.5927], ["Pu", "2e", 0.5105, 0.25, 0.2901], ["P", "2e", 0.3048, 0.25, 0.5722], ["P", "2e", 0.7384, 0.25, 0.9132], ["O", "2e", 0.2167, 0.25, 0.4252], ["O", "2e", 0.5098, 0.25, 0.5533], ["O", "2e", 0.6807, 0.25, 0.068], ["O", "2e", 0.9421, 0.25, 0.8998], ["O", "4f", 0.2466, 0.0262, 0.6537], ["O", "4f", 0.3413, 0.526, 0.1585]], "relaxed_in": "r²SCAN", "starting_structure": "a guess, made by putting other elements into another crystal's structure, and relaxing or resizing it with learned potentials"}, "ground_state": {"method": "r²SCAN", "program": "dft", "energy_above_hull_meV_per_atom": 0, "magnetic_order": "ferromagnetic", "kind_of_order_is_decided_in_this_method": false}, "notes_on_the_results": {"notes": ["Every transition is moved up by 2.71 eV, which makes the least direct gap 3.64 eV, as in HSE06. That is also its band gap.", "The transition across r²SCAN's least direct gap, at a point near k = (0.47, 0.43, −0.5), is forbidden or nearly so: its Kane energy 2|p|²/m is under 0.01 eV. No transition at that point up to 3.0 eV higher has a mean Kane energy of 1 eV.", "Some polarisation reaches 1 per μm at 3.68 eV, and each has done so by 4.89 eV. But they don't all reach it at once until 6.56 eV.", "Up to 11 eV, the mean ε₂, smoothed by 0.1 eV, has a peak of 0.65 at 7.0 eV.", "The shift exceeds the gap that it corrects, so the strength of the absorption near the edge is uncertain. Where that absorption is strong, the index is uncertain too, even at long wavelengths. In a magnet one shift for all transitions is crude, and those within an ion's own shell, which colour many such crystals, are missing. With Pu, spin–orbit coupling could lower the edge by anything from almost nothing to about 1.2 eV, and no value from this spectrum is corrected for that. If p, d or f levels of Pu form a band edge, spin–orbit coupling mixes them, which can brighten a weak or forbidden transition, though not one that parity forbids, and can shrink the spread between polarisations. r²SCAN misplaces the f levels of Pu, so the transitions from or to them are unreliable.", "The remaining notes are on the crystal's structure and ground state.", "The ground state's moments on plutonium are the spins alone, without the orbital moments that spin–orbit coupling brings. The real moments on plutonium, and their order, may be quite different, or they may vanish.", "The magnetic order is undecided, since the lowest states are too close to rank with confidence."]}, "run_times": {"this_property": ["HSE06 single point with band energies, 2 runs (28 atoms, 18 k-points, bands at 7 k-points, spin-polarised): 5.4 to 12 min each on 16 vCPUs.", "PBEsol+U single point, 2 runs (28 atoms, 8 k-points, spin-polarised): 28 to 76 s each on 4 vCPUs (Intel Xeon).", "PBEsol+U search for the lowest filling of the orbitals (28 atoms, 8 k-points, spin-polarised, light settings): 3.1 min on 4 vCPUs (Intel Xeon).", "r²SCAN single point with independent-particle optics, 2 runs (28 atoms, 96 k-points, spin-polarised): 2.7 min (1 k-point for the optics, 61 empty bands) and 22 min (110 empty bands, k·p interpolation between the k-points) on 16 vCPUs (Intel Xeon).", "Together these used 11 vCPU-hours."]}}